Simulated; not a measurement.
{"formula": "Sr2CuO2Cl2", "space_group": "I4/mmm", "property": "relaxed structure and ground state", "method": {"name": "r²SCANh", "program": "dft", "in_general": "The crystal is relaxed with density functional theory in a plane-wave PAW code, using r²SCANh, a hybrid of r²SCAN with a tenth of exact exchange, with spin. DFT starts from a learned potential's guess (PET-MAD or PET-OMat) where that lies near the starting structure, and from the starting structure too where the guess goes far. A few collinear magnetic orders are tried wherever a moment survives, and the relaxation keeps the starting symmetry unless such an order lowers it. All this is at 0 K, for perfectly ordered crystals, without zero-point energy, spin–orbit coupling, a Hubbard U or long-range dispersion forces. Here r²SCAN relaxes each crystal first and searches its magnetic orders. r²SCANh then relaxes it again on a coarser k-mesh, and its energy is corrected to the usual mesh by the change that r²SCAN shows between the two. That leaves an error of about 2 meV per atom in an insulator, and up to 20 in a metal. Where both functionals give a crystal no moments and a gap of over 0.15 eV, and r²SCAN shows that the coarser mesh displaces its structure, that is corrected in the same way."}, "values": {"volume_Å3_per_atom": 17.6, "density_g_per_cm3": 4.6, "formation_energy_eV_per_atom": -2.405, "band_gap_eV": 2.02, "least_direct_gap_eV": 2.78, "magnetic_order": "antiferromagnetic", "net_spin_moment_μB_per_formula_unit": 0.0, "largest_atomic_spin_moment_μB": 0.62}, "structure": {"cell": {"a": 3.956, "c": 15.748}, "sites": [["Sr", "4e", 0, 0, 0.3935], ["Cu", "2a", 0, 0, 0], ["O", "4c", 0, 0.5, 0], ["Cl", "4e", 0, 0, 0.1821]], "relaxed_in": "r²SCANh", "starting_structure": "a measured one from the Crystallography Open Database", "before_relaxation": {"space_group": "I4/mmm", "cell": {"a": 3.975, "c": 15.618}, "sites": [["Sr", "4e", 0, 0, 0.3922], ["Cu", "2a", 0, 0, 0], ["O", "4c", 0, 0.5, 0], ["Cl", "4e", 0, 0, 0.1832]]}}, "measured": ["Measured at an unlisted temperature: a = 3.975 Å and c = 15.618 Å (Grande and Müller-Buschbaum, Zeitschrift für anorganische und allgemeine Chemie, 1975; COD 2002194). The relaxed volume is 0.1% smaller. In the measured cell, the relaxed fractional coordinates put every atom within 0.02 Å of its measured place."], "notes_on_the_results": {"notes": ["Relaxed Sr₂CuO₂Cl₂: space group I4/mmm, 7 atoms in the primitive cell, 17.60 Å³ per atom, 4.60 g/cm³", "Neighbours: Sr has 4 O at 2.59 Å, 5 Cl (4 at 3.04 and 1 at 3.33 Å) and 4 Cu at 3.26 Å. Cu has 4 O at 1.98 Å and 2 Cl at 2.87 Å [CuO₄Cl₂ octahedron, uneven bonds]. O has 2 Cu at 1.98 Å (180° apart) and 4 Sr at 2.59 Å. Cl has 1 Cu at 2.87 Å and 5 Sr (4 at 3.04 and 1 at 3.33 Å). The shortest Sr–Sr distance is 3.35 Å and Cu–Cu 3.96 Å.", "Formation energy: −2.405 eV per atom, from fcc Sr (space group Fm-3m, ferromagnetic in the lowest state that our search found in r²SCANh, unlike the real metal; the moments lower it by about 15 meV per atom), fcc Cu (space group Fm-3m), O₂ molecules and Cl₂ molecules.", "Magnetism: antiferromagnetic, with no net moment. Spins are opposed in all of the Cu–Cu pairs at 3.96 Å and in none at 5.59 Å. The spins form alternating (110) layers, 2.8 Å apart. The pairs that O bridges at over 140° are Cu–O–Cu at 3.96 Å (180°), all opposed. The moments within atomic spheres, whose radii are about 0.4 of each atom's shortest bond and so grow with it, are Cu ±0.62 μB. r²SCAN searched the magnetic orders from five collinear starts, and its best with opposed spins was then relaxed in r²SCANh, as were parallel spins. In r²SCANh it lies 235 meV per Cu below them. Only one of the two has a gap, so they may differ in the state of their orbitals and not just in the coupling of their spins. Their moments differ in size, with 0.34 μB on an atom of Cu for parallel spins and 0.62 for opposed, so they may differ in their spin state too. So that difference isn't given as the energy between orders. In r²SCAN itself, the best order with opposed spins lies 78 meV per Cu below parallel spins.", "r²SCAN had relaxed the crystal to 17.68 Å³ per atom.", "Band gap (r²SCANh): 2.02 eV, indirect. The least direct gap is 2.78 eV. That is in the zone of the magnetic cell, which is twice as large as the crystal's primitive cell and folds its bands. On this structure r²SCAN's gap is 0.59 eV, and its least direct gap is 1.24 eV."]}, "run_times": {"this_calculation": ["r²SCAN single point, 16 runs: from 5 s (7 atoms, 64 k-points, spin-polarised) to 25 s (7 atoms, 800 k-points, spin-polarised) on 4 vCPUs, summing to 3.4 min.", "r²SCAN single point, 3 runs (14 atoms, spin-polarised): from 6 s (200 k-points) to 14 s (100 k-points, light settings) on 16 vCPUs (AMD EPYC), summing to 28 s.", "r²SCAN relaxation, 3 runs (spin-polarised, 4 steps): from 6 s (14 atoms, 72 k-points) to 7 s (7 atoms, 400 k-points) on 16 vCPUs, summing to 20 s.", "r²SCANh single point, 2 runs (14 atoms, spin-polarised): 20 s (32 k-points) and 24 s (36 k-points) on 16 vCPUs.", "PBEsol+U single point, 5 runs (spin-polarised): from 3 s (7 atoms, 25 k-points) to 6 s (14 atoms, 15 k-points) on 4 vCPUs (AMD EPYC), summing to 20 s.", "PBEsol+U search for the lowest filling of the orbitals, 2 runs (spin-polarised, light settings): 2 s (7 atoms, 25 k-points) and 4 s (14 atoms, 15 k-points) on 4 vCPUs (AMD EPYC).", "r²SCANh single point, 7 runs (spin-polarised): from 80 s (14 atoms, 32 k-points) to 13 min (7 atoms, 64 k-points) on 16 vCPUs, summing to 30 min.", "r²SCANh relaxation (14 atoms, 32 k-points, spin-polarised, 5 steps): 46 s on 16 vCPUs (AMD EPYC).", "r²SCANh relaxation (7 atoms, 64 k-points, spin-polarised, 4 steps): 21 min on 16 vCPUs (AMD EPYC).", "r²SCAN single point with band energies, 3 runs (14 atoms, 200 k-points, spin-polarised): from 9 s (bands at 34 k-points) to 41 s (bands at 106 k-points) on 16 vCPUs (AMD EPYC), summing to 62 s.", "r²SCANh single point with band energies (14 atoms, 36 k-points, bands at 4 k-points, spin-polarised): 34 s on 16 vCPUs (AMD EPYC).", "Together these used 15 vCPU-hours."]}}